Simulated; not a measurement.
{"step": "In–O + H₂ → In–H + H–O", "site": "one of the stack's own In–O bonds", "place": "0.6 Å into the bixbyite In₂O₃ from interface 2, bixbyite In₂O₃(001) over amorphous Al₂O₃", "stack": "amorphous Al₂O₃ on bixbyite In₂O₃(001)", "series": ["the reactions of one bond (at In2–O173, one of the stack's own In–O bonds) in a stack of amorphous Al₂O₃ on bixbyite In₂O₃(001), by the reagent", "the step X–Y + H₂ → X–H + H–Y (X and Y are the bond's own atoms), at the bonds of one interface in a stack of amorphous Al₂O₃ on bixbyite In₂O₃(001), at interface 2, bixbyite In₂O₃(001) over amorphous Al₂O₃"], "model": "The clean cell has 230 atoms and is 10.2 × 10.2 Å in the plane. It repeats 15 Å of bixbyite In₂O₃ and 12 Å of amorphous Al₂O₃, with no vacuum. The periodic stack has 15 Å of bixbyite In₂O₃(001), at its own lattice, and 12 Å of amorphous Al₂O₃, with two abrupt interfaces and no hydrogen. The glass was melted and quenched between the crystal's faces, with springs to keep the crystal whole, on the learned potential NEP89, and then annealed on the learned potential PET-MAD, while a restraint kept the layers from polarising along the normal. This one was chosen from 8 that r²SCAN relaxed, by their energies, gaps, built-in fields and odd coordinations. r²SCAN aged it by keeping whichever of 140 local disturbances lowered it, and relaxed its atoms and its period. It is one model of many possible local structures. The disorder of so small a cell leaves a built-in field of about 0.5 V/nm in the film, in HSE06, which shifts its levels with depth.", "method": "Plane-wave PAW DFT in our DFT code, with waves that fade out about a cutoff of 510 eV and end at 561, the one k-point (¼, ¼, ¼) and 0.01 eV of Gaussian smearing. A model of springs sketched routes for this step, with its possible partners and the sides from which they meet. PET-MAD and another learned potential followed those, and proposed 2 routes. The meta-GGA r²SCAN took a single point at each one's top, and relaxed the ends of each, with all atoms free in a fixed lattice. It ran a climbing-image nudged elastic band of five inner images on 2 of them, and the one with about the lowest top is given, with a preference for the named bonds and for low ends. The screened hybrid HSE06 then relaxed that route's ends and band again. The values in the double range-separated hybrid HISS are single points on HSE06's structures. The values in r²SCAN+rVV10 and the GGA RPBE are single points on r²SCAN's structures. The periodic images of each stage's fitted dipole are removed by this study's own model of layered dielectrics. Every functional's start, top and end were solved with a search for lower electronic states. This is one step at one site of one model, and another mechanism can be lower. The energies have no vibrations, tunnelling or temperature.", "known_errors": "Against 10 measured activation energies of H₂'s reaction with dangling bonds and of the H's loss, with zero-point terms, HSE06 was 0.35 eV off on average (16% of their size). That missed our marks, but beat predicting no change between like cases. The others' mean misses were: HISS 0.36 eV (17%), r²SCAN 0.39 eV (18%). At the Si and Ge of a channel, its barriers counted from H₂ in the gas were on average 0.33 eV too low (21%), and its energies to free an H atom 0.48 eV too high (18%). Some of the measured barriers count from H₂ dissolved in the oxide, which could move that first error by 0.1 eV (6%) either way. Those are all in Si, SiGe, SiC or SiO₂, and no other material's, passivant's or step's energy was checked. In 162 cases drawn at random, a wider search from another seed found a top over 0.1 eV lower in r²SCAN for 11, by up to 1.05 eV (65% of its barrier). In 124 cases, VASP's r²SCAN barrier on the same structures differed by 0.01 eV on average (0.9%).", "notes": ["In r²SCAN the end lies under 0.03 eV below the top, and so is hardly a minimum."], "conventions": "The reaction energy is the end's less the start's. Each is this route's own local minimum, with the reactants or the products side by side, and their lowest form can lie well under it. Atoms keep their numbers in the clean stack, but for added ones and the site's own H, which follow those, and z runs across the layers. Each near atom is given in one periodic image, so a bond may cross the cell's edge. An IAO charge is an atom's charge in our DFT code's intrinsic atomic orbitals.", "bonds_in_HSE06": {"broken": ["In2–O173", "H231–H232"], "formed": ["In2–H231", "O173–H232"]}, "barrier_eV": {"HSE06": 1.31, "HISS": 1.38, "r²SCAN": 1.37, "r²SCAN+rVV10": 1.37, "RPBE": 1.42}, "reverse_barrier_eV": {"HSE06": 0.08, "HISS": 0.12, "r²SCAN": 0.02, "r²SCAN+rVV10": 0.02, "RPBE": 0.0}, "reaction_energy_eV": {"HSE06": 1.23, "HISS": 1.26, "r²SCAN": 1.34, "r²SCAN+rVV10": 1.35, "RPBE": 1.42}, "eV over the neutral site alone and H₂ in the gas": {"start": {"HSE06": 0.63, "HISS": 0.55, "r²SCAN": 0.55, "r²SCAN+rVV10": 0.43, "RPBE": 1.04}, "top": {"HSE06": 1.94, "HISS": 1.93, "r²SCAN": 1.92, "r²SCAN+rVV10": 1.8, "RPBE": 2.46}, "end": {"HSE06": 1.86, "HISS": 1.81, "r²SCAN": 1.9, "r²SCAN+rVV10": 1.79, "RPBE": 2.46}}, "agreement_of_the_functionals": {"spread_of_the_barrier": "0.11 eV, or 8% of HSE06's barrier", "all_give_the_reaction_energy_one_sign": true}, "paths": {"HSE06": {"distance_along_it_angstrom": [0.0, 0.42, 1.01, 1.48, 2.05, 2.55, 3.01], "uncorrected_energy_eV": [0.0, 0.03, 0.25, 0.58, 1.02, 1.31, 1.23], "lengths_angstrom": {"In2–O173": [2.21, 2.23, 2.37, 2.62, 2.9, 2.96, 3.09], "In2–H231": [2.58, 2.63, 2.49, 2.35, 2.15, 1.95, 1.83], "O173–H232": [2.59, 2.33, 1.99, 1.82, 1.6, 1.2, 1.02], "H231–H232": [0.74, 0.74, 0.74, 0.75, 0.78, 0.98, 1.24]}}, "r²SCAN": {"distance_along_it_angstrom": [0.0, 0.47, 1.0, 1.54, 2.08, 2.61, 2.9], "uncorrected_energy_eV": [0.0, 0.04, 0.25, 0.65, 1.07, 1.37, 1.35], "lengths_angstrom": {"In2–O173": [2.21, 2.24, 2.38, 2.68, 2.94, 2.98, 3.06], "In2–H231": [2.57, 2.61, 2.49, 2.33, 2.14, 1.93, 1.85], "O173–H232": [2.59, 2.29, 2.0, 1.8, 1.59, 1.17, 1.05], "H231–H232": [0.74, 0.74, 0.74, 0.75, 0.79, 1.01, 1.18]}}}, "hydrogen's_vibrations_in_r²SCAN": {"moving_atoms_with_all_others_held": ["H231", "H232"], "harmonic_modes_per_cm": {"start": [285, 374, 546, 646, 678, 4342], "top": ["173i", 531, 1174, 1273, 1646, 1736], "end": [557, 1011, 1075, 1298, 1544, 2244], "H₂ in the gas": [4437]}, "zero_point_energy_to_add_eV": {"barrier": {"H": -0.032, "D": -0.022}, "top_over_H₂_in_the_gas": {"H": 0.12, "D": 0.08}, "reverse_barrier": {"H": -0.085, "D": -0.06}, "reaction_energy": {"H": 0.053, "D": 0.038}}}, "rates": {"about": "Estimates as (kT/h) exp(−barrier/kT), with any zero-point term above, and with no entropy or tunnelling. They are for atoms that already lie as at that end, so the supply of a reactant isn't in them. A barrier under 0.15 eV has none, nor has a path with no top between its ends, or an end that is held or that lies over a dip. The isotope ratio is from the harmonic partition functions of the modes above. An error of 0.1 eV is a factor of 18 at 125 °C, and of 6 at 400 °C.", "forward at 125 °C": {"log10_per_second": {"HSE06": -3.3, "HISS": -4.1, "r²SCAN": -4.0, "r²SCAN+rVV10": -4.0, "RPBE": -4.7}, "spread_in_decades": 1.4, "rate_over_that_with_D_for_every_moving_H": 2.2}, "forward at 400 °C": {"log10_per_second": {"HSE06": 3.6, "HISS": 3.1, "r²SCAN": 3.1, "r²SCAN+rVV10": 3.1, "RPBE": 2.8}, "spread_in_decades": 0.8, "rate_over_that_with_D_for_every_moving_H": 2.1}}, "electrons_in_HSE06": {"gap of bixbyite In₂O₃, eV": 2.6, "start": {"iao_charges": {"H231": 0.07, "H232": -0.03, "In2": 1.25, "O173": -0.88}}, "top": {"iao_charges": {"H231": -0.17, "H232": 0.21, "In2": 1.19, "O173": -0.85}, "localised orbitals over the valence edge of bixbyite In₂O₃": [{"eV": 0.71, "spin": "both", "filling": 1.0, "largest_shares": {"H231": 0.27, "O173": 0.22, "O185": 0.14, "H232": 0.07}}]}, "end": {"iao_charges": {"H231": -0.23, "H232": 0.31, "In2": 1.1, "O173": -0.79}, "localised orbitals over the valence edge of bixbyite In₂O₃": [{"eV": 0.83, "spin": "both", "filling": 1.0, "largest_shares": {"H231": 0.35, "O185": 0.16, "O173": 0.09, "O105": 0.06}}]}}, "ends_in_HSE06": {"start": [{"atom": "H231", "bonds_angstrom": {"H232": 0.743}}, {"atom": "H232", "bonds_angstrom": {"H231": 0.743}}, {"atom": "In2", "bonds_angstrom": {"O185": 2.107, "O105": 2.122, "O90": 2.159, "O173": 2.205, "O93": 2.226, "O211": 2.252}}, {"atom": "O173", "bonds_angstrom": {"Al122": 1.718, "In1": 2.121, "In2": 2.205}, "bond_angles_degrees": [100.9, 117.2, 135.4]}], "end": [{"atom": "H231", "bonds_angstrom": {"In2": 1.829}}, {"atom": "H232", "bonds_angstrom": {"O173": 1.016}}, {"atom": "In2", "bonds_angstrom": {"H231": 1.829, "O185": 2.082, "O105": 2.112, "O93": 2.133, "O90": 2.208, "O211": 2.381}}, {"atom": "O173", "bonds_angstrom": {"H232": 1.016, "Al122": 1.723, "In1": 2.089}, "bond_angles_degrees": [93.5, 114.0, 134.2]}]}, "near_atoms_in_HSE06_angstrom": {"start": {"H232": [-0.43, -1.56, -0.76], "H231": [-1.05, -1.73, -0.39], "O173": [0.52, 0.67, 0.13], "Al122": [1.51, -0.12, -1.02], "In2": [-1.16, 0.09, 1.44], "O218": [0.53, -0.59, -2.47], "O211": [-2.23, 1.5, 0.06], "O202": [2.2, -1.48, -0.07], "O105": [-0.14, -1.56, 2.31], "In1": [1.43, 2.19, 1.31], "O90": [0.05, 1.23, 2.82], "Al152": [-1.17, 2.75, -0.8], "Al144": [-0.69, 0.71, -2.92], "O185": [-2.66, -1.14, 0.62], "O214": [-2.29, 0.42, -2.24], "O168": [-0.26, 2.24, -2.22], "Al154": [-3.23, -0.01, -0.62], "In4": [1.17, -2.9, 1.32], "O220": [-0.02, 3.45, 0.38], "O195": [3.07, 0.58, -1.62], "O106": [2.87, 0.75, 2.29], "Al162": [0.53, -2.34, -3.08], "O192": [-0.39, -4.0, -0.09], "O226": [1.52, -3.23, -1.95], "O93": [-2.79, 0.85, 2.75], "O112": [3.14, 2.73, 0.18], "O186": [-1.18, -2.92, -2.93], "Al149": [-1.59, -4.34, -1.49]}, "top, those over 0.1 Å from the start": {"H232": [0.0, 0.0, 0.0], "H231": [-0.54, -0.81, 0.01], "O173": [0.77, 0.91, -0.15], "Al122": [1.69, -0.11, -1.18], "In2": [-1.38, -0.09, 1.61], "O105": [-0.18, -1.62, 2.41], "O90": [-0.01, 1.16, 2.73], "O185": [-2.83, -1.22, 0.65], "O195": [3.22, 0.59, -1.71], "O93": [-2.88, 0.85, 2.8]}, "end, those over 0.1 Å from the start": {"H232": [0.15, 0.33, 0.03], "H231": [-0.5, -0.72, 0.08], "O173": [0.88, 0.99, -0.22], "Al122": [1.71, -0.14, -1.22], "In2": [-1.37, -0.14, 1.58], "O105": [-0.18, -1.65, 2.46], "O90": [0.01, 1.16, 2.71], "O185": [-2.88, -1.22, 0.64], "O168": [-0.34, 2.3, -2.25], "O195": [3.24, 0.59, -1.73]}}, "other_routes_in_r²SCAN": ["It came to the given one's energies again."], "run_times": ["r²SCAN relaxation in our DFT code (230 atoms): 73 s on 16 vCPUs (AMD EPYC).", "r²SCAN single point with a search for lower states in our DFT code, 4 runs (230 to 232 atoms): 100 to 129 s each on 16 vCPUs (AMD EPYC, Intel Xeon).", "sketches of the reaction's routes from a model of springs: 6 s on 2 vCPUs (AMD EPYC).", "searches for saddles and their ends with a learned potential, and not DFT (232 atoms): 21 s on one shared H100.", "r²SCAN single point in our DFT code, 2 runs (232 atoms): 35 to 36 s each on 16 vCPUs (AMD EPYC).", "r²SCAN relaxation of a reaction's end in our DFT code, 4 runs (232 atoms): 68 to 117 s each on 16 vCPUs (AMD EPYC).", "search of the reaction's routes with the learned potential PET-MAD (232 atoms): 957 s on 16 vCPUs (AMD EPYC).", "r²SCAN elastic band in our DFT code, 2 runs (232 atoms): 1,115 to 1,127 s each on 16 vCPUs (Intel Xeon).", "HSE06 relaxation in our DFT code (230 atoms): 186 s on 16 vCPUs (AMD EPYC).", "HSE06 single point with a search for lower states in our DFT code (230 atoms): 371 s on 32 vCPUs (AMD EPYC).", "HSE06 relaxation of a reaction's end in our DFT code, 2 runs (232 atoms): 11 to 15 s each on one H200.", "HSE06 elastic band in our DFT code (232 atoms): 65 s on one H200.", "HSE06 single point with a search for lower states in our DFT code, 3 runs (232 atoms): 27 to 28 s each on one H200.", "HISS single point with a search for lower states in our DFT code, 3 runs (232 atoms): 42 to 49 s each on one H200.", "HISS single point with a search for lower states in our DFT code (230 atoms): 462 s on 32 vCPUs (AMD EPYC).", "RPBE single point with a search for lower states in our DFT code, 4 runs (230 to 232 atoms): 73 to 107 s each on 16 vCPUs (AMD EPYC, Intel Xeon).", "r²SCAN+rVV10 single point with a search for lower states in our DFT code, 4 runs (230 to 232 atoms): 90 to 144 s each on 16 vCPUs (AMD EPYC).", "r²SCAN displacements of hydrogen in our DFT code, 3 runs (232 atoms): 241 to 613 s each on 16 vCPUs (Intel Xeon)."]}